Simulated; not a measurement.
{"formula": "FeF6", "space_group": "C2/c", "property": "dielectric response", "method": {"name": "r²SCAN+U+rVV10 (U = 2.5 eV on Fe) finite displacements for the vibrations and the Born charges, by forces and Berry phases, and HSE06 perturbation theory for the electronic permittivity, at 0 K, in its magnetic order", "program": "dft", "known_error": "In our tests of this method on magnetic insulators in which HSE06 gave a value, most of them with a U, the electronic permittivity was typically 5% from the measured one (12 crystals, whose mean errors reached 10%), and the static one typically 7% (15, many measured at room temperature, whose mean errors reached 21%), but no tested crystal was made of layers or chains."}, "notes": ["Perturbation theory here doesn't take r²SCAN with spin, so the electronic permittivity is HSE06's, on the same structure.", "The indices and the reflectance, at normal incidence, hold well below the gap and above the vibrations, and the polarisability is by Clausius and Mossotti's relation. A single permittivity is a mean over directions, and the single index and the reflectance follow from the mean electronic permittivity. The principal indices are listed lowest first, and the birefringence is their spread.", "Tensors have x along a and y in the plane of a and b, and a Born tensor is that of the atom at its site's listed position, with a row for each direction of the field. An element's sites are numbered in the structure's order.", "The listed frequencies are harmonic, at Γ and transverse, with each degenerate set given once, and a negative one is imaginary. Stability away from Γ wasn't calculated.", "The remaining notes are on the crystal's structure and ground state.", "In our tests on five chlorides and bromides, the gap in r²SCAN with a U was up to 1.5 eV too narrow. We have tested no fluoride, whose gap may be several eV too narrow.", "r²SCAN+U+rVV10 can choose the wrong magnetic order, or give one to a crystal that really has none."], "caution": "Some of these results are doubtful; see the notes after them.", "structure": {"cell": {"a": 2.997, "b": 9.318, "c": 13.974, "beta": 102.87}, "sites": [["Fe", "4c", 0.25, 0.25, 0], ["F", "8f", 0.0478, 0.0457, 0.7033], ["F", "8f", 0.2382, 0.372, 0.4635], ["F", "8f", 0.1286, 0.3248, 0.8855]], "relaxed_in": "r²SCAN+U+rVV10 (U = 2.5 eV on Fe)", "starting_structure": "a calculated one from the Materials Project"}, "values": {"static_permittivity": null, "electronic_permittivity": 2.28, "ionic_permittivity": null, "refractive_index": 1.51, "principal_refractive_indices": [1.401, 1.535, 1.586], "birefringence": 0.185, "reflectance_below_the_gap": 0.041, "electronic_polarisability_Å3_per_formula_unit": 6.79, "static_permittivity_tensor": null, "electronic_permittivity_tensor": [[2.49, 0, -0.06], [0, 1.96, 0], [-0.06, 0, 2.39]], "born_charges_e": [{"site": "Fe", "mean": 3.15, "tensor": [[4.65, 0.06, -0.07], [0.17, 2.31, 0.05], [0.11, -0.13, 2.5]]}, {"site": "F1", "mean": -0.01, "tensor": [[0, 0, -0.02], [0, -0.01, -0.02], [-0.02, -0.02, -0.03]]}, {"site": "F2", "mean": -0.99, "tensor": [[-1.91, 0.05, 0.01], [0.08, -0.76, 0.25], [-0.02, 0.21, -0.3]]}, {"site": "F3", "mean": -0.57, "tensor": [[-0.41, 0.03, 0.04], [0.02, -0.39, 0.21], [-0.02, 0.25, -0.92]]}], "infrared_active_frequencies_cm-1": [-51, 21, 38, 41, 71, 90, 91, 160, 226, 226, 253, 253, 306, 307, 323, 325, 495, 499, 806, 830, 1037], "permittivity_that_each_adds": null, "other_optical_frequencies_cm-1": [-50, 46, 47, 65, 97, 99, 154, 159, 164, 192, 192, 301, 301, 471, 471, 630, 630, 1037], "highest_polar_longitudinal_frequency_cm-1": 1037}, "ground_state": {"method": "r²SCAN+U+rVV10", "program": "dft", "energy_above_hull_meV_per_atom": 59, "magnetic_order": "ferromagnetic", "kind_of_order_is_decided_in_this_method": false}, "notes_on_the_results": {"notes": ["The static permittivity is too unsure to count as a result. A vibration at Γ is imaginary, at 51i cm⁻¹, so in r²SCAN+U+rVV10 the crystal would distort, unless zero-point motion or heat holds it. The ions' response holds only at a minimum. Moving the atoms along the vibration at 51i cm⁻¹ would lower the space group to Cc. From the electrons and the real vibrations alone, the static permittivity would be 2.44 along b, and from 2.67 to 6.72 in the plane of a and c, with a mean of 3.94.", "The lowest optical vibration's kinetic energy is 89% F and 11% Fe, and the highest one's 100% F.", "By site, the lowest vibration's kinetic energy is 75% F1 and 11% Fe.", "Where the gap without exact exchange is narrow or closed, as it is here, HSE06's electronic permittivity can be far off.", "The structure's symmetry forbids piezoelectricity.", "For comparison, the crystal was relaxed again and calculated wholly in PBEsol, with a U of 3.5 eV on Fe, without dispersion forces. Its volume there is 34.3% larger. Its gap on the k-mesh is then 1.15 eV. That gives a mean electronic permittivity of 2.01 and no firm static one, with the lowest vibration at 22i cm⁻¹. That relaxation, and any run in PBEsol with phonons or Berry phases, count in this record's times, but not in its values.", "The remaining notes are on the crystal's structure and ground state.", "The magnetic order is undecided, since the lowest states are too close to rank with confidence."]}, "run_times": {"this_property": ["r²SCAN+U+rVV10 finite-difference Γ-point phonons with their ground state (14 atoms, 180 k-points, spin-polarised): 4.2 min on 16 vCPUs (AMD EPYC).", "r²SCAN+U+rVV10 single point with Berry-phase polarisation, 22 runs (14 atoms, 507 k-points, spin-polarised): 12 s to 2.2 min each on 16 vCPUs, summing to 15 min.", "HSE06 single point (14 atoms, 48 k-points, spin-polarised): 4.3 min on 16 vCPUs (Intel Xeon).", "HSE06 DFPT permittivity and Born charges with their ground state (14 atoms, 48 k-points, spin-polarised): 6.4 min on 32 vCPUs (AMD EPYC).", "PBEsol+U single point, 4 runs (14 atoms, spin-polarised): from 7 s (20 k-points, light settings) to 10 s (48 k-points) on 4 vCPUs (AMD EPYC), summing to 34 s.", "PBEsol+U search for the lowest filling of the orbitals, 2 runs (14 atoms, spin-polarised, light settings): 7 s (12 k-points) and 25 s (20 k-points) on 4 vCPUs (AMD EPYC).", "PBEsol+U relaxation, 3 runs (14 atoms, spin-polarised): from 7 s (45 k-points, 2 steps) to 30 s (48 k-points, 24 steps) on 16 vCPUs (AMD EPYC), summing to 49 s.", "PBEsol+U single point with band energies, 2 runs (14 atoms, 160 k-points, spin-polarised): 11 s (bands at 5 k-points) and 13 s (bands at 96 k-points) on 16 vCPUs (AMD EPYC).", "PBEsol+U DFPT Γ-point phonons, permittivity and Born charges with their ground state (14 atoms, 96 k-points, further k-points of its own for the field's response, spin-polarised): 89 s on 16 vCPUs (AMD EPYC).", "Together these used 10 vCPU-hours."]}}